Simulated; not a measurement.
{"formula": "SrPdRuO6", "space_group": "P312", "property": "plasma frequency and Fermi velocity", "method": {"name": "r²SCAN", "program": "The DFT code and BoltzTraP2 26.3.1", "known_error": "In our tests on 28 metals, its plasma frequencies missed the measured ones by 13% in the median and were mostly too high, most of all in the magnets Fe and FeSn, at 1.7 and 2.6 times the measured."}, "notes": ["BoltzTraP2 interpolated the bands from 1288 irreducible k-points. The sums over the Fermi surface are at 300 K, without spin–orbit coupling, averaged over magnetic domains. The plasma frequency is Drude's, unscreened. All electrons are taken to have one mean free path λ, which isn't calculated. Correlations that make electrons heavier are left out.", "These are the figures of the magnetic order that is given, and can change much with that order.", "The remaining notes are on the crystal's structure and ground state.", "Without a U, r²SCAN can turn an insulating oxide or halide with moments into a metal.", "r²SCAN can give a metal moments that are too large, or that the real one lacks, and can choose the wrong order."], "caution": "The crystal's structure or ground state is in some doubt; see the notes after the results.", "values": {"plasma_frequency_eV": 0.79, "rms_fermi_velocity_1e5_m_per_s": 1.04, "resistivity_times_mean_free_path_1e-16_ohm_m2": 87.5, "lowest_plasma_frequency_eV": 0.56, "highest_plasma_frequency_eV": 0.88, "resistivity_times_mean_free_path_along_best_axis_1e-16_ohm_m2": 71.8, "resistivity_times_mean_free_path_along_worst_axis_1e-16_ohm_m2": 156, "spin_polarisation_of_current_percent": 100}, "structure": {"cell": {"a": 5.193, "c": 5.308}, "sites": [["Sr", "1a", 0, 0, 0], ["Pd", "1d", "1/3", "2/3", 0.5], ["Ru", "1f", "2/3", "1/3", 0.5], ["O", "6l", 0.3824, 0.0092, 0.7015]], "relaxed_in": "r²SCAN", "starting_structure": "a calculated one from the Alexandria database"}, "ground_state": {"method": "r²SCAN", "program": "dft", "energy_above_hull_meV_per_atom": 42, "magnetic_order": "ferromagnetic"}, "notes_on_the_results": {"notes": ["The plasma frequency is 0.88 eV in the ab plane and 0.56 along c, with a root mean square of 0.79.", "The resistivity times λ is 71.8 × 10⁻¹⁶ Ω m² in the ab plane and 156 along c, with a harmonic mean of 87.5.", "The mean plasma frequency is 0.79 eV for the majority spin and 0.00 eV for the minority spin, which add in squares. In these sums the two spins have 0.30 and 0.00 states per eV and atom. With one relaxation time, the current's spin polarisation is 100%, in favour of the majority spin.", "The remaining notes are on the crystal's structure and ground state.", "A distortion to a lower symmetry strains the crystal by up to 0.9% and shifts atoms by up to 0.03 Å, which is averaged out in the structure that is given.", "The ground state leaves out spin–orbit coupling, which is strong on Ru, and can change or remove the moments, and with them the order and any gap."]}, "run_times": {"this_property": ["r²SCAN single point with band energies, 6 runs (9 atoms, 720 k-points, spin-polarised): from 31 s (bands at 174 k-points) to 74 s (bands at 644 k-points) on 16 vCPUs (AMD EPYC), summing to 4.7 min.", "BoltzTraP2, band interpolation and Boltzmann transport, 3 runs (9 atoms, 4 bands): from 3 s (174 irreducible k-points) to 7 s (1,288 irreducible k-points) on 4 vCPUs (Intel Xeon), summing to 13 s.", "Together these used 76 vCPU-minutes."]}}